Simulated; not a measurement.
{"material": "Cu₃Au(111) on Al-ended Nb₂AlC(0001) (211 MAX structure)", "family": "metal films on conducting carbides and nitrides", "design": {"metal": "Cu3Au(111)", "substrate": "Nb2AlC(0001):Al"}, "interface": "Cu₃Au(111) on Al-ended Nb₂AlC(0001) (211 MAX structure)", "metal_structure": "L1₂", "model": "A clean film on a clean face, at 0 K. It is strained to a common cell with at least six of its atoms to a layer, and never to a smaller one or a multiple of that, even where the two lattices match, so it usually meets the face at many different sites. The work of adhesion is the work to part them, or twice the metal's surface energy if that is less. The contact angle follows from it by the Young–Dupré equation.", "method": "r²SCAN+rVV10 with PAW at 450 eV, in the DFT code. The learned potential PET-MAD searched for the face's reconstruction and the film's placing, and DFT relaxed the lowest that it found, with the ceramic's lower half held and the film's outer layers rigid. There is no dipole correction. Each material's crystal and surface energy, and an insulator's band edges, were calculated once beforehand, and aren't among this design's timed runs.", "check_against_measurements": {"summary": "The work of adhesion was compared with published wetting, mostly read at second hand (Samsonov 1980, Xiao 1996, Nicholas 1998, Frage 2002, and others). Nearly all is of liquid drops, whose works were divided by 0.78, the median ratio of the liquids' measured tensions to the calculated surface energies. Only six pairs on these crystals were scored, too few for a verdict. Changes between Ag, Cu, Co and Ni on TiN were 0.89 J/m² off, against 1.68 for predicting none. The one change of substrate was 2.7 J/m² off, against a single doubtful angle for Co on ZrN, so the least change is supported only for a change of metal. On TiN and TiC, Ag, Cu, Co and Sn came out 0.5 to 1.2 J/m² too high. Pairs that reacted in the laboratory or were disputed were left out, though some are allowed here, such as Co on TiC. The angle was not scored, and the height is unchecked. Those six are all on the rock salt structure. Two that were found later, Cu on Mo₂C and Ag on Ti₂SnC, were missed by 0.1 and 0.2 J/m². The second was calculated to wet fully, so its value is just twice silver's surface energy. The other structures are unchecked, as are films of Sb, Bi and compounds.", "properties": {"work of adhesion": {"bar": "missed, with an error in a change of 1.30 J/m² where at most 0.45 was allowed, on 4 independent changes where 8 were needed", "least_change_taken_as_resolved": "1.5 J/m²"}}}, "warnings": ["This face's ending names its highest atoms, or an ionic crystal's highest cation, which needn't make up its whole outer plane.", "The film is perfectly ordered, and none of its elements is let gather at a face. Its contact angle is only formal."], "work_of_adhesion_J_per_m2": 3.26, "work_to_part_J_per_m2": 3.36, "work_to_part_before_sides_relax_J_per_m2": 3.46, "work_to_part_by_PET_MAD_J_per_m2": 2.65, "given_back_as_sides_relax_J_per_m2": {"film": 0.09, "ceramic": 0.01}, "contact_angle_degrees": 0, "metal_surface_energy_J_per_m2": 1.63, "ceramic_surface_energy_mean_of_both_faces_J_per_m2": 2.66, "first_layer_above_highest_ceramic_atom_angstrom": 2.14, "first_layer_to_nearest_ceramic_atom": {"Au–Nb": {"least_angstrom": 4.21, "mean_angstrom": 4.35, "film_atoms": 6, "film_atoms_near_the_least": 6, "near_means_within_angstrom": 0.35}, "Au–C": {"least_angstrom": 5.55, "mean_angstrom": 5.6, "film_atoms": 6, "film_atoms_near_the_least": 6, "near_means_within_angstrom": 0.35}, "Au–Al": {"least_angstrom": 2.53, "mean_angstrom": 2.55, "film_atoms": 6, "film_atoms_near_the_least": 6, "near_means_within_angstrom": 0.35}, "Cu–Nb": {"least_angstrom": 4.3, "mean_angstrom": 4.6, "film_atoms": 18, "film_atoms_near_the_least": 12, "near_means_within_angstrom": 0.35}, "Cu–C": {"least_angstrom": 5.64, "mean_angstrom": 5.82, "film_atoms": 18, "film_atoms_near_the_least": 14, "near_means_within_angstrom": 0.35}, "Cu–Al": {"least_angstrom": 2.41, "mean_angstrom": 2.5, "film_atoms": 18, "film_atoms_near_the_least": 18, "near_means_within_angstrom": 0.35}}, "in_the_top_angstrom_of_a_cell_of_the_bare_face": "1 Al", "area_angstrom2": 141.4, "film_principal_strains": [0.051, -0.0625], "angle_as_laid_between_film_shortest_in_plane_bond_and_face_shortest_repeat_degrees": 24.5, "k_mesh": [5, 1, 1], "crystals": ["Nb₂AlC is indexed in P63/mmc, with a = 3.099 Å, c = 13.924 Å, as DFT relaxed it. It started from the Materials Project's entry mp-996162, which PET-MAD relaxed first.", "Cu₃Au is indexed in Pm-3m, with a = 3.716 Å, as DFT relaxed it. It started from the Crystallography Open Database's entry 9013496, which PET-MAD relaxed first."], "structure_relaxed_by_PET_MAD": {"cell_angstrom": [[-4.648, -2.684, 0.0], [10.846, -24.154, 0.0], [0.0, 0.0, 31.351]], "elements": ["Nb", "Nb", "Nb", "Nb", "Nb", "Nb", "Nb", "Nb", "Nb", "Nb", "Nb", "Nb", "Nb", "Nb", "Nb", "Nb", "Nb", "C", "C", "C", "C", "C", "C", "C", "C", "C", "C", "C", "C", "C", "C", "C", "C", "C", "Nb", "Nb", "Nb", "Nb", "Nb", "Nb", "Nb", "Nb", "Nb", "Nb", "Nb", "Nb", "Nb", "Nb", "Nb", "Nb", "Nb", "Al", "Al", "Al", "Al", "Al", "Al", "Al", "Al", "Al", "Al", "Al", "Al", "Al", "Al", "Al", "Al", "Al", "Nb", "Nb", "Nb", "Nb", "Nb", "Nb", "Nb", "Nb", "Nb", "Nb", "Nb", "Nb", "Nb", "Nb", "Nb", "Nb", "Nb", "C", "C", "C", "C", "C", "C", "C", "C", "C", "C", "C", "C", "C", "C", "C", "C", "C", "Nb", "Nb", "Nb", "Nb", "Nb", "Nb", "Nb", "Nb", "Nb", "Nb", "Nb", "Nb", "Nb", "Nb", "Nb", "Nb", "Nb", "Al", "Al", "Al", "Al", "Al", "Al", "Al", "Al", "Al", "Al", "Al", "Al", "Al", "Al", "Al", "Al", "Al", "Cu", "Cu", "Cu", "Cu", "Cu", "Cu", "Cu", "Cu", "Cu", "Cu", "Cu", "Cu", "Cu", "Cu", "Cu", "Cu", "Cu", "Cu", "Au", "Au", "Au", "Au", "Au", "Au", "Cu", "Cu", "Cu", "Cu", "Cu", "Cu", "Cu", "Cu", "Cu", "Cu", "Cu", "Cu", "Cu", "Cu", "Cu", "Cu", "Cu", "Cu", "Au", "Au", "Au", "Au", "Au", "Au", "Cu", "Cu", "Cu", "Cu", "Cu", "Cu", "Cu", "Cu", "Cu", "Cu", "Cu", "Cu", "Cu", "Cu", "Cu", "Cu", "Cu", "Cu", "Au", "Au", "Au", "Au", "Au", "Au", "Cu", "Cu", "Cu", "Cu", "Cu", "Cu", "Cu", "Cu", "Cu", "Cu", "Cu", "Cu", "Cu", "Cu", "Cu", "Cu", "Cu", "Cu", "Au", "Au", "Au", "Au", "Au", "Au"], "positions_angstrom": [[7.749, -22.363, 5.5], [6.199, -19.679, 5.5], [4.65, -16.996, 5.5], [3.1, -14.312, 5.5], [1.551, -11.628, 5.5], [0.001, -8.944, 5.5], [-1.548, -6.26, 5.5], [-3.098, -3.577, 5.5], [4.65, -22.363, 5.5], [3.1, -19.679, 5.5], [6.199, -14.312, 5.5], [4.65, -11.628, 5.5], [3.1, -8.944, 5.5], [1.551, -6.26, 5.5], [0.001, -3.577, 5.5], [9.298, -25.047, 5.5], [6.199, -25.047, 5.5], [7.748, -24.152, 6.677], [6.199, -21.468, 6.677], [4.649, -18.785, 6.677], [3.1, -16.101, 6.677], [1.55, -13.417, 6.677], [0.001, -10.733, 6.677], [-1.548, -8.05, 6.677], [-3.098, -5.366, 6.677], [9.298, -21.468, 6.677], [7.748, -18.785, 6.677], [6.199, -16.101, 6.677], [4.649, -13.417, 6.677], [3.1, -10.733, 6.677], [1.55, -8.05, 6.677], [0.001, -5.366, 6.677], [-1.548, -2.682, 6.677], [6.199, -26.836, 6.677], [9.297, -23.258, 7.939], [7.748, -20.574, 7.939], [6.198, -17.89, 7.939], [4.649, -15.206, 7.939], [3.099, -12.522, 7.939], [1.55, -9.839, 7.939], [0.0, -7.155, 7.939], [-1.549, -4.471, 7.939], [6.198, -23.258, 7.939], [4.649, -20.574, 7.939], [3.099, -17.89, 7.939], [1.55, -15.206, 7.939], [0.0, -12.522, 7.939], [3.099, -7.155, 7.939], [1.55, -4.471, 7.939], [0.0, -1.787, 7.939], [7.748, -25.941, 7.939], [7.747, -22.365, 10.19], [6.198, -19.681, 10.19], [4.648, -16.997, 10.19], [3.099, -14.314, 10.19], [1.55, -11.63, 10.19], [0.0, -8.946, 10.19], [-1.55, -6.262, 10.19], [-3.099, -3.578, 10.19], [4.648, -22.365, 10.19], [3.099, -19.681, 10.19], [6.198, -14.314, 10.19], [4.648, -11.63, 10.19], [3.099, -8.946, 10.19], [1.55, -6.262, 10.19], [0.0, -3.578, 10.19], [-1.55, -0.895, 10.19], [6.198, -25.049, 10.19], [9.294, -23.259, 12.44], [7.746, -20.575, 12.441], [6.2, -17.89, 12.444], [4.653, -15.206, 12.443], [3.105, -12.524, 12.443], [1.553, -9.839, 12.44], [-0.0, -7.157, 12.438], [-1.554, -4.474, 12.438], [6.198, -23.26, 12.441], [4.65, -20.573, 12.443], [3.106, -17.891, 12.444], [1.551, -15.205, 12.443], [0.003, -12.522, 12.442], [3.102, -7.158, 12.44], [1.548, -4.473, 12.438], [-0.002, -1.791, 12.439], [-3.103, -1.79, 12.439], [7.74, -24.153, 13.69], [6.203, -21.465, 13.69], [4.656, -18.784, 13.697], [3.103, -16.099, 13.688], [1.555, -13.42, 13.692], [-0.002, -10.733, 13.691], [-1.547, -8.051, 13.683], [-3.103, -5.366, 13.689], [9.296, -21.475, 13.689], [7.742, -18.788, 13.692], [6.206, -16.102, 13.691], [4.653, -13.414, 13.697], [3.105, -10.728, 13.688], [1.555, -8.051, 13.687], [-0.006, -5.37, 13.684], [-1.554, -2.69, 13.685], [-4.65, -2.682, 13.686], [7.748, -22.365, 14.936], [6.201, -19.683, 14.944], [4.656, -16.987, 14.934], [3.106, -14.318, 14.935], [1.559, -11.626, 14.912], [0.007, -8.942, 14.926], [-1.555, -6.266, 14.927], [-3.102, -3.576, 14.932], [4.653, -22.366, 14.913], [3.109, -19.686, 14.933], [6.21, -14.312, 14.923], [4.651, -11.617, 14.939], [3.101, -8.945, 14.945], [1.553, -6.26, 14.914], [-0.001, -3.586, 14.922], [-1.55, -0.899, 14.912], [6.197, -25.055, 14.938], [9.293, -23.358, 17.163], [7.862, -20.56, 17.18], [6.169, -17.786, 17.154], [4.67, -15.166, 17.188], [3.135, -12.588, 17.134], [1.502, -9.864, 17.168], [-0.032, -7.125, 17.148], [-1.514, -4.501, 17.147], [6.13, -23.244, 17.137], [4.607, -20.694, 17.184], [3.188, -17.956, 17.16], [1.487, -15.182, 17.153], [0.027, -12.43, 17.179], [3.166, -7.132, 17.131], [1.526, -4.474, 17.172], [-0.087, -1.838, 17.139], [-3.047, -1.694, 17.178], [7.892, -31.18, 19.572], [2.937, -29.01, 19.534], [13.479, -48.265, 19.41], [13.262, -43.304, 19.333], [8.389, -41.01, 19.36], [8.125, -36.066, 19.495], [5.561, -35.059, 19.337], [5.359, -30.076, 19.303], [15.925, -49.208, 19.378], [10.933, -46.96, 19.527], [10.626, -42.118, 19.579], [10.376, -37.282, 19.467], [5.432, -32.584, 19.323], [5.196, -27.614, 19.286], [11.093, -49.447, 19.242], [10.863, -44.535, 19.262], [10.607, -39.701, 19.295], [5.658, -37.515, 19.324], [7.852, -33.616, 19.146], [3.038, -31.43, 19.179], [13.657, -50.71, 19.208], [13.294, -45.789, 19.235], [8.331, -43.521, 19.189], [8.041, -38.547, 19.144], [6.431, -33.75, 21.47], [6.186, -28.821, 21.455], [12.141, -50.733, 21.486], [11.885, -45.816, 21.552], [11.615, -40.902, 21.552], [6.684, -38.673, 21.509], [8.847, -34.844, 21.541], [3.946, -32.602, 21.571], [3.695, -27.701, 21.55], [14.301, -46.959, 21.491], [9.414, -44.724, 21.442], [9.136, -39.787, 21.463], [8.727, -32.423, 21.552], [3.833, -30.182, 21.543], [14.414, -49.418, 21.529], [14.129, -44.519, 21.566], [9.198, -42.289, 21.586], [8.951, -37.356, 21.562], [6.52, -36.215, 21.549], [6.258, -31.289, 21.557], [5.997, -26.365, 21.559], [11.956, -48.287, 21.551], [11.728, -43.368, 21.548], [11.458, -38.448, 21.537], [5.044, -36.27, 23.706], [4.786, -31.35, 23.706], [15.374, -50.584, 23.706], [10.468, -48.347, 23.706], [10.209, -43.427, 23.706], [9.951, -38.506, 23.706], [7.24, -32.468, 23.706], [2.333, -30.232, 23.706], [12.921, -49.465, 23.706], [12.663, -44.545, 23.706], [7.756, -42.309, 23.706], [7.498, -37.388, 23.706], [7.369, -34.928, 23.706], [7.11, -30.008, 23.706], [13.05, -51.926, 23.706], [12.792, -47.005, 23.706], [12.534, -42.085, 23.706], [7.627, -39.848, 23.706], [4.915, -33.81, 23.706], [4.657, -28.89, 23.706], [15.245, -48.123, 23.706], [10.338, -45.887, 23.706], [10.08, -40.967, 23.706], [9.822, -36.046, 23.706], [7.971, -31.201, 25.851], [3.065, -28.964, 25.851], [13.653, -48.198, 25.851], [13.394, -43.278, 25.851], [8.488, -41.041, 25.851], [8.23, -36.121, 25.851], [5.776, -35.003, 25.851], [5.518, -30.082, 25.851], [16.106, -49.316, 25.851], [11.199, -47.08, 25.851], [10.941, -42.16, 25.851], [10.683, -37.239, 25.851], [5.647, -32.543, 25.851], [5.389, -27.622, 25.851], [11.328, -49.54, 25.851], [11.07, -44.62, 25.851], [10.812, -39.699, 25.851], [5.905, -37.463, 25.851], [8.1, -33.661, 25.851], [3.194, -31.424, 25.851], [13.782, -50.658, 25.851], [13.524, -45.738, 25.851], [8.617, -43.501, 25.851], [8.359, -38.581, 25.851]]}, "structure_relaxed_by_DFT": {"cell_angstrom": [[-4.648, -2.684, 0.0], [10.846, -24.154, 0.0], [0.0, 0.0, 31.351]], "elements": ["Nb", "Nb", "Nb", "Nb", "Nb", "Nb", "Nb", "Nb", "Nb", "Nb", "Nb", "Nb", "Nb", "Nb", "Nb", "Nb", "Nb", "C", "C", "C", "C", "C", "C", "C", "C", "C", "C", "C", "C", "C", "C", "C", "C", "C", "Nb", "Nb", "Nb", "Nb", "Nb", "Nb", "Nb", "Nb", "Nb", "Nb", "Nb", "Nb", "Nb", "Nb", "Nb", "Nb", "Nb", "Al", "Al", "Al", "Al", "Al", "Al", "Al", "Al", "Al", "Al", "Al", "Al", "Al", "Al", "Al", "Al", "Al", "Nb", "Nb", "Nb", "Nb", "Nb", "Nb", "Nb", "Nb", "Nb", "Nb", "Nb", "Nb", "Nb", "Nb", "Nb", "Nb", "Nb", "C", "C", "C", "C", "C", "C", "C", "C", "C", "C", "C", "C", "C", "C", "C", "C", "C", "Nb", "Nb", "Nb", "Nb", "Nb", "Nb", "Nb", "Nb", "Nb", "Nb", "Nb", "Nb", "Nb", "Nb", "Nb", "Nb", "Nb", "Al", "Al", "Al", "Al", "Al", "Al", "Al", "Al", "Al", "Al", "Al", "Al", "Al", "Al", "Al", "Al", "Al", "Cu", "Cu", "Cu", "Cu", "Cu", "Cu", "Cu", "Cu", "Cu", "Cu", "Cu", "Cu", "Cu", "Cu", "Cu", "Cu", "Cu", "Cu", "Au", "Au", "Au", "Au", "Au", "Au", "Cu", "Cu", "Cu", "Cu", "Cu", "Cu", "Cu", "Cu", "Cu", "Cu", "Cu", "Cu", "Cu", "Cu", "Cu", "Cu", "Cu", "Cu", "Au", "Au", "Au", "Au", "Au", "Au", "Cu", "Cu", "Cu", "Cu", "Cu", "Cu", "Cu", "Cu", "Cu", "Cu", "Cu", "Cu", "Cu", "Cu", "Cu", "Cu", "Cu", "Cu", "Au", "Au", "Au", "Au", "Au", "Au", "Cu", "Cu", "Cu", "Cu", "Cu", "Cu", "Cu", "Cu", "Cu", "Cu", "Cu", "Cu", "Cu", "Cu", "Cu", "Cu", "Cu", "Cu", "Au", "Au", "Au", "Au", "Au", "Au"], "positions_angstrom": [[7.749, -22.363, 5.5], [6.199, -19.679, 5.5], [4.65, -16.996, 5.5], [3.1, -14.312, 5.5], [1.551, -11.628, 5.5], [0.001, -8.944, 5.5], [-1.548, -6.26, 5.5], [-3.098, -3.577, 5.5], [4.65, -22.363, 5.5], [3.1, -19.679, 5.5], [6.199, -14.312, 5.5], [4.65, -11.628, 5.5], [3.1, -8.944, 5.5], [1.551, -6.26, 5.5], [0.001, -3.577, 5.5], [9.298, -25.047, 5.5], [6.199, -25.047, 5.5], [7.748, -24.152, 6.677], [6.199, -21.468, 6.677], [4.649, -18.785, 6.677], [3.1, -16.101, 6.677], [1.55, -13.417, 6.677], [0.001, -10.733, 6.677], [-1.548, -8.05, 6.677], [-3.098, -5.366, 6.677], [9.298, -21.468, 6.677], [7.748, -18.785, 6.677], [6.199, -16.101, 6.677], [4.649, -13.417, 6.677], [3.1, -10.733, 6.677], [1.55, -8.05, 6.677], [0.001, -5.366, 6.677], [-1.548, -2.682, 6.677], [6.199, -26.836, 6.677], [9.297, -23.258, 7.939], [7.748, -20.574, 7.939], [6.198, -17.89, 7.939], [4.649, -15.206, 7.939], [3.099, -12.522, 7.939], [1.55, -9.839, 7.939], [0.0, -7.155, 7.939], [-1.549, -4.471, 7.939], [6.198, -23.258, 7.939], [4.649, -20.574, 7.939], [3.099, -17.89, 7.939], [1.55, -15.206, 7.939], [0.0, -12.522, 7.939], [3.099, -7.155, 7.939], [1.55, -4.471, 7.939], [0.0, -1.787, 7.939], [7.748, -25.941, 7.939], [7.747, -22.365, 10.19], [6.198, -19.681, 10.19], [4.648, -16.997, 10.19], [3.099, -14.314, 10.19], [1.55, -11.63, 10.19], [0.0, -8.946, 10.19], [-1.55, -6.262, 10.19], [-3.099, -3.578, 10.19], [4.648, -22.365, 10.19], [3.099, -19.681, 10.19], [6.198, -14.314, 10.19], [4.648, -11.63, 10.19], [3.099, -8.946, 10.19], [1.55, -6.262, 10.19], [0.0, -3.578, 10.19], [-1.55, -0.895, 10.19], [6.198, -25.049, 10.19], [9.299, -23.262, 12.426], [7.752, -20.577, 12.426], [6.206, -17.892, 12.425], [4.66, -15.207, 12.422], [3.114, -12.527, 12.421], [1.562, -9.838, 12.42], [0.006, -7.161, 12.422], [-1.547, -4.476, 12.426], [6.203, -23.262, 12.424], [4.655, -20.575, 12.426], [3.113, -17.892, 12.423], [1.561, -15.205, 12.423], [0.01, -12.527, 12.421], [3.11, -7.16, 12.422], [1.555, -4.474, 12.422], [0.003, -1.794, 12.425], [-3.098, -1.793, 12.426], [7.748, -24.161, 13.68], [6.204, -21.471, 13.675], [4.662, -18.785, 13.682], [3.115, -16.101, 13.667], [1.567, -13.425, 13.673], [0.014, -10.737, 13.672], [-1.537, -8.058, 13.671], [-3.095, -5.373, 13.68], [9.303, -21.475, 13.676], [7.753, -18.79, 13.676], [6.212, -16.105, 13.671], [4.662, -13.418, 13.679], [3.116, -10.736, 13.668], [1.564, -8.056, 13.672], [0.006, -5.375, 13.672], [-1.545, -2.693, 13.677], [-4.647, -2.689, 13.676], [7.749, -22.367, 14.921], [6.209, -19.686, 14.928], [4.661, -16.99, 14.921], [3.117, -14.323, 14.927], [1.574, -11.635, 14.896], [0.018, -8.95, 14.92], [-1.542, -6.275, 14.92], [-3.1, -3.584, 14.921], [4.658, -22.368, 14.91], [3.111, -19.685, 14.92], [6.224, -14.314, 14.906], [4.661, -11.625, 14.925], [3.115, -8.954, 14.924], [1.563, -6.27, 14.904], [0.006, -3.593, 14.922], [-1.544, -0.906, 14.914], [6.196, -25.059, 14.928], [9.263, -23.329, 17.155], [7.852, -20.573, 17.164], [6.177, -17.812, 17.131], [4.725, -15.166, 17.184], [3.137, -12.594, 17.126], [1.571, -9.858, 17.148], [-0.024, -7.148, 17.132], [-1.527, -4.509, 17.135], [6.16, -23.241, 17.13], [4.591, -20.659, 17.18], [3.176, -17.938, 17.137], [1.516, -15.183, 17.134], [0.03, -12.447, 17.159], [3.169, -7.166, 17.124], [1.573, -4.48, 17.172], [-0.069, -1.842, 17.131], [-3.056, -1.707, 17.175], [7.822, -31.173, 19.573], [2.945, -28.996, 19.54], [13.488, -48.268, 19.411], [13.238, -43.322, 19.293], [8.322, -41.02, 19.358], [8.049, -36.068, 19.501], [5.536, -35.078, 19.318], [5.381, -30.098, 19.28], [15.948, -49.215, 19.382], [10.916, -46.964, 19.535], [10.545, -42.129, 19.566], [10.329, -37.288, 19.454], [5.38, -32.615, 19.314], [5.171, -27.63, 19.256], [11.084, -49.442, 19.201], [10.842, -44.521, 19.217], [10.561, -39.701, 19.298], [5.602, -37.534, 19.349], [7.82, -33.6, 19.106], [3.029, -31.409, 19.167], [13.657, -50.703, 19.212], [13.278, -45.804, 19.22], [8.257, -43.549, 19.161], [7.992, -38.552, 19.101], [6.427, -33.753, 21.44], [6.186, -28.822, 21.44], [12.149, -50.727, 21.48], [11.882, -45.808, 21.53], [11.585, -40.9, 21.52], [6.671, -38.673, 21.476], [8.822, -34.837, 21.52], [3.924, -32.598, 21.551], [3.686, -27.695, 21.54], [14.3, -46.954, 21.472], [9.415, -44.725, 21.41], [9.116, -39.784, 21.451], [8.719, -32.414, 21.523], [3.834, -30.177, 21.53], [14.421, -49.416, 21.525], [14.124, -44.523, 21.554], [9.175, -42.302, 21.568], [8.936, -37.354, 21.536], [6.496, -36.217, 21.539], [6.235, -31.296, 21.542], [5.993, -26.369, 21.526], [11.96, -48.283, 21.518], [11.73, -43.358, 21.502], [11.44, -38.445, 21.515], [5.042, -36.255, 23.65], [4.784, -31.335, 23.65], [15.372, -50.569, 23.65], [10.465, -48.332, 23.65], [10.207, -43.412, 23.65], [9.948, -38.492, 23.65], [7.237, -32.453, 23.65], [2.33, -30.217, 23.65], [12.918, -49.451, 23.65], [12.66, -44.53, 23.65], [7.753, -42.294, 23.65], [7.495, -37.374, 23.65], [7.366, -34.914, 23.65], [7.108, -29.993, 23.65], [13.047, -51.911, 23.65], [12.789, -46.99, 23.65], [12.531, -42.07, 23.65], [7.624, -39.834, 23.65], [4.913, -33.795, 23.65], [4.654, -28.875, 23.65], [15.242, -48.109, 23.65], [10.336, -45.872, 23.65], [10.078, -40.952, 23.65], [9.819, -36.032, 23.65], [7.969, -31.186, 25.796], [3.062, -28.95, 25.796], [13.65, -48.183, 25.796], [13.392, -43.263, 25.796], [8.485, -41.026, 25.796], [8.227, -36.106, 25.796], [5.773, -34.988, 25.796], [5.515, -30.068, 25.796], [16.103, -49.302, 25.796], [11.197, -47.065, 25.796], [10.938, -42.145, 25.796], [10.68, -37.224, 25.796], [5.644, -32.528, 25.796], [5.386, -27.608, 25.796], [11.326, -49.525, 25.796], [11.068, -44.605, 25.796], [10.809, -39.685, 25.796], [5.903, -37.448, 25.796], [8.098, -33.646, 25.796], [3.191, -31.41, 25.796], [13.779, -50.643, 25.796], [13.521, -45.723, 25.796], [8.614, -43.487, 25.796], [8.356, -38.566, 25.796]]}, "work_of_adhesion_is_capped": "The calculated work to part is larger than the metal's own work of cohesion, so the work of adhesion is the latter. The work to part is the interface's, and a margin of under about 0.1 J/m² doesn't settle which would break first.", "run_times": ["search of a film's placings with PET-MAD (232 atoms): 125 s on 16 vCPUs (AMD EPYC).", "r²SCAN+rVV10 relaxation of a slab (232 atoms): 359 s on 60 vCPUs (AMD EPYC).", "r²SCAN+rVV10 relaxation of a slab, 4 runs (96 to 136 atoms): 92 to 844 s each on 16 vCPUs (AMD EPYC, Intel Xeon)."]}